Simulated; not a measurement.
{"property": "core-level binding energies and their shifts (XPS)", "surface": "bare α-Al₂O₃(0001)", "species": "SiH3Cl (chlorosilane), after a reaction on the surface. It is split into SiH3 (bonded to the surface's O) and Cl (bonded to the surface's Al). Within the adsorbate 1 Si–Cl bond opened. Within the slab 3 Al–O bonds formed.", "structure_from": "r²SCAN+rVV10 in our DFT code relaxed it, after a search with a learned potential. That search was for the whole adsorbate and met this product on the way, so other products may lie lower, and the barrier to it wasn't calculated. In that functional it lies at -2.02 eV from the clean slab and the free adsorbate.", "series": ["Core levels of the products of the adsorption of the chlorosilanes on bare α-Al₂O₃(0001), changing the number of Cl", "Core levels of the products of the adsorption of SiH3Cl on bare oxides, changing the oxide", "Core levels of the products of the adsorption of SiH3Cl on α-Al₂O₃(0001), changing how the surface is ended"], "slab": "The slab was cut from the bulk crystal, with 4 Al–O₃–Al layers, of which the lowest is held. Its back is bare and relaxed. Here its cell has 56 Al, 84 O, Si, 3 H and Cl in all, on 1.37 nm², which makes 0.73 of the added species per nm².", "definition": "A binding energy is the energy that takes one electron out of that atom's core shell, with the other electrons relaxed and the nuclei held, as in the main line of an X-ray photoelectron spectrum (XPS). It counts from the clean face's vacuum level, with the substrate's own lines held where they are on the clean face, as spectra are aligned in practice. A measured spectrum counts from the sample's Fermi level, and so lies several eV lower, so it's the distances between the lines here, the substrate's included, that compare with one. A shift is this line less the other, so that a positive one is a higher binding energy. Its initial-state part is the change in the depth of the shell's Kohn–Sham level without a hole, and its final-state part is the rest, which is negative where the hole is better screened. Satellites, multiplets and vibrations are left out.", "method": "Plane-wave PAW DFT in VASP 6.6.1, in r²SCAN, HSE06 and PBEsol, all on that one structure, with a cutoff of 450 eV, real-space projectors, Gaussian smearing of 0.05 eV, the Γ point, and the Coulomb kernel cut off across the vacuum. The PAW files are Al_GW, O, Si_GW, H and Cl_GW. Each energy is the difference of two self-consistent total energies, with and without the hole (ΔSCF). The hole is spherical and has no spin, and the rest of the core is frozen. The runs have no spin. The electron leaves the slab. Our own classical correction turns the thin slab, with a hole in every cell, into a thick solid with one hole. It treats the hole as a charge in a layered dielectric (after Komsa and Pasquarello, Phys. Rev. Lett. 110, 095505, 2013), whose permittivity is the slab's own answer to a field in r²SCAN. With a hole the bands' fillings are held, with few or no empty bands, so VASP's warnings of too few bands and of their order are expected. The energy is minimised until a step gains under 3 meV, or for at most 16 steps (twice, if those still gain over 30), in PBEsol from the ground state's orbitals, and then in each other functional from the last one's. That aims at the state which grows out of the ground state, though where the hole pulls an empty level down, electrons can drift into it. Charges are Bader's, from critic2, and count the hole's own. They're only a rough guide to a shift, since a hole makes its atom's basin swell, and the border between two atoms of one element moves easily. So a species' gain of Bader electrons overstates what the hole draws from the slab, most of all where its atom is bonded to the surface. A bond here is a distance within about 0.4 Å of the sum of two covalent radii. For H that is 0.3 Å, so a line's fragment may be named without an H that bridges to the surface.", "scale": "The calculation gives only differences, so each functional is made to match one measured line of each element, which no shift depends on: Si 2p3/2 at 107.1 eV in SiH4 gas (our estimate from the 107.3 eV that Ozaki et al., 2016 give for Si 2p, which we take for the doublet's centre); Cl 2p3/2 at 207.39 eV in HCl gas (as given by Beach, 1985); O 1s at 539.9 eV in H2O gas (as given by Ozaki et al., 2016); Al 2p3/2 at 72.7 eV from the Fermi level in aluminium (as given by Preobrajenski et al., 2021), with HSE06 made to match r²SCAN on AlCl3 gas instead. ", "known_errors": "Our lab check was on OH, water and small molecules on oxides, half of them on TiO₂. r²SCAN missed 14 measured shifts between two lines of one element in one sample by 0.30 eV on average, or 11% of their mean size (HSE06 by 0.31 eV and PBEsol by 0.29 eV), and by 1.1 at most, and had the right sign in 14 of the 14 of 0.2 eV or more. It missed 4 distances between lines of unlike elements by 0.34 eV on average, or 0.16% (HSE06 by 0.26 eV and PBEsol by 0.53 eV), and by 0.5 at most. That met our own marks. It had no case like this one, with such a species on this sort of substrate, so these values' errors may be larger. The scale of Al is set in a metallic crystal, and carries over to other materials less well. On such scales r²SCAN's binding energies of gases were off from measurements by -0.1 to +0.1 eV for Sn, -1.2 to -0.3 eV for Ti, -1.1 to -0.3 eV for Cr, +0.3 to +0.4 eV for Fe and +0.2 to +0.9 eV for Co (at most 0.3%), and no other element was tested. A distance between such a line and another element's has that error too, and shifts between like compounds should be surer. On the molecules by which we chose the PAW files, r²SCAN's shifts differed on average from those of all-electron PySCF, whose whole core relaxes, by 0.18 eV for Si (7%; 6 molecules; 0.11 eV in the final-state part alone), 0.09 eV for Cl (3%; 7 molecules; 0.03 eV in the final-state part alone), 0.03 eV for O (2%; 8 molecules; 0.05 eV in the final-state part alone) and 0.15 eV for Al (6%; 6 molecules; 0.09 eV in the final-state part alone). In tests on a few insulators and semiconductors, a line moved by 0.03 eV on average and 0.16 at most with the holes twice as far apart, at the same coverage (21 holes, in PBEsol); by 0.03 eV on average and 0.10 at most with a thicker slab (9 holes, in PBEsol); by 0.01 eV on average and 0.08 at most with a finer k-mesh (15 holes, in PBEsol); by 0.03 eV on average and 0.13 at most with a cutoff of 600 eV and exact projectors (9 holes, in r²SCAN). Between our thin slabs of one compound, the distance of the substrate's own lines from each other varies by up to about 0.4 eV (0.7 in SrTiO₃). No shift of a surface species from a free molecule was checked against measurements, and such a one also has the error of the face's vacuum level. The lines are for this coverage, and include the field of the species in the other cells. In three PBEsol tests outside metals, a quarter of the coverage moved a line by 0.14 to 0.37 eV, or 14 to 27% of the species' change to the vacuum level. A line also depends on its structure: bonds 0.02 Å shorter moved one molecule's Hf 4f by 0.22 eV.", "substrate": {"about": "Its own lines are of a hole on one atom near the clean slab's middle, which is only 3 Å under its outermost atoms, moved by their initial-state shifts to the mean of that element's atoms there.", "binding_energy_eV": {"Al 2p3/2": {"r²SCAN": 78.69, "HSE06": 78.57, "PBEsol": 78.47}, "O 1s": {"r²SCAN": 535.34, "HSE06": 535.24, "PBEsol": 535.46}}, "electronic_permittivity_in_the_slab's_middle_in_r²SCAN": 3.2, "change_of_the_vacuum_level_from_the_clean_face's_in_r²SCAN_eV": 0.79}, "lines": [{"line": "Si 2p3/2", "atom": "Si1", "which_is": "Si in SiH3, bonded to 3 H, and to O of the surface", "atoms_like_it_with_itself": 1, "bond_lengths_ang": {"H": [1.47, 1.48, 1.5], "surface O": [1.69]}, "height_over_the_clean_face's_outermost_heavy_atom_ang": 1.7, "binding_energy_eV": {"r²SCAN": 106.45, "HSE06": 106.46, "PBEsol": 106.37}, "shifts": [{"from": "free SiH3Cl's Si bonded to 3 H and Cl", "eV": {"r²SCAN": -1.6, "HSE06": -1.6, "PBEsol": -1.63}, "initial-state_part_in_r²SCAN_eV": -0.47, "final-state_part_in_r²SCAN_eV": -1.13}], "in_r²SCAN": {"bader_charge_without_and_with_the_hole_e": [2.77, 2.08], "species'_gain_of_bader_electrons_with_the_hole": 0.3, "correction_for_the_hole's_images_already_included_eV": 2.38}}, {"line": "Cl 2p3/2", "atom": "Cl2", "which_is": "Cl, bonded to Al of the surface", "atoms_like_it_with_itself": 1, "bond_lengths_ang": {"surface Al": [2.14]}, "height_over_the_clean_face's_outermost_heavy_atom_ang": 2.6, "binding_energy_eV": {"r²SCAN": 202.88, "HSE06": 202.85, "PBEsol": 202.97}, "shifts": [{"from": "free SiH3Cl's Cl bonded to Si", "eV": {"r²SCAN": -3.38, "HSE06": -3.38, "PBEsol": -3.31}, "initial-state_part_in_r²SCAN_eV": -2.39, "final-state_part_in_r²SCAN_eV": -0.99}], "in_r²SCAN": {"bader_charge_without_and_with_the_hole_e": [-0.84, 0.03], "species'_gain_of_bader_electrons_with_the_hole": 0.13, "correction_for_the_hole's_images_already_included_eV": 2.52}}, {"line": "O 1s", "atom": "O3", "which_is": "surface O bonded to 3 Al, and to Si of the species", "atoms_like_it_with_itself": 1, "bond_lengths_ang": {"Al": [1.85, 1.91, 2.16], "species Si": [1.69]}, "height_over_the_clean_face's_outermost_heavy_atom_ang": 0.0, "binding_energy_eV": {"r²SCAN": 537.26, "HSE06": 537.16, "PBEsol": 537.31}, "shifts": [{"from": "the substrate's own line", "eV": {"r²SCAN": 1.93, "HSE06": 1.93, "PBEsol": 1.85}, "initial-state_part_in_r²SCAN_eV": 1.62, "final-state_part_in_r²SCAN_eV": 0.31}], "in_r²SCAN": {"bader_charge_without_and_with_the_hole_e": [-1.69, -0.99], "correction_for_the_hole's_images_already_included_eV": 2.22}}, {"line": "Al 2p3/2", "atom": "Al4", "which_is": "surface Al bonded to 3 O, and to Cl of the species", "atoms_like_it_with_itself": 1, "bond_lengths_ang": {"O": [1.75, 1.76, 1.77], "species Cl": [2.14]}, "height_over_the_clean_face's_outermost_heavy_atom_ang": 0.5, "binding_energy_eV": {"r²SCAN": 77.83, "HSE06": 77.75, "PBEsol": 77.74}, "shifts": [{"from": "the substrate's own line", "eV": {"r²SCAN": -0.86, "HSE06": -0.82, "PBEsol": -0.73}, "initial-state_part_in_r²SCAN_eV": -1.19, "final-state_part_in_r²SCAN_eV": 0.33}], "in_r²SCAN": {"bader_charge_without_and_with_the_hole_e": [2.47, 2.9], "correction_for_the_hole's_images_already_included_eV": 2.28}}, {"line": "O 1s", "atom": "O5", "which_is": "surface O bonded to 5 Al", "atoms_like_it_with_itself": 3, "bond_lengths_ang": {"Al": [1.87, 1.89, 2.03, 2.11, 2.18]}, "height_over_the_clean_face's_outermost_heavy_atom_ang": -2.2, "binding_energy_eV": {"r²SCAN": 535.86, "HSE06": 535.75, "PBEsol": 535.97}, "shifts": [{"from": "the substrate's own line", "eV": {"r²SCAN": 0.52, "HSE06": 0.52, "PBEsol": 0.5}, "initial-state_part_in_r²SCAN_eV": 0.55, "final-state_part_in_r²SCAN_eV": -0.03}], "in_r²SCAN": {"bader_charge_without_and_with_the_hole_e": [-1.7, -0.99], "range_of_the_like_atoms'_initial-state_shifts_from_this_one_eV": [-0.12, 0.13], "correction_for_the_hole's_images_already_included_eV": 2.06}}, {"line": "Al 2p3/2", "atom": "Al6", "which_is": "surface Al bonded to 6 O", "atoms_like_it_with_itself": 1, "bond_lengths_ang": {"O": [1.73, 1.73, 1.85, 2.08, 2.1, 2.11]}, "height_over_the_clean_face's_outermost_heavy_atom_ang": -0.7, "binding_energy_eV": {"r²SCAN": 78.75, "HSE06": 78.65, "PBEsol": 78.55}, "shifts": [{"from": "the substrate's own line", "eV": {"r²SCAN": 0.06, "HSE06": 0.07, "PBEsol": 0.07}, "initial-state_part_in_r²SCAN_eV": -0.08, "final-state_part_in_r²SCAN_eV": 0.14}], "in_r²SCAN": {"bader_charge_without_and_with_the_hole_e": [2.49, 2.93], "correction_for_the_hole's_images_already_included_eV": 2.13}}], "agreement_of_the_functionals": {"shifts_whose_sign_they_agree_on": 5, "shifts_whose_sign_they_disagree_on": 0, "other_shifts_within_0.1_eV_of_zero_in_one_or_more": 1, "their_mean_span": "0.06 eV, or 4% of the shifts' mean size"}, "clean_face's_top_atoms'_binding_energies_in_r²SCAN_eV": ["Al bonded to 3 O, 0.0 Å deep: 79.04", "O bonded to 3 Al, 0.1 Å deep: 535.48", "Al bonded to 6 O, 1.0 Å deep: 78.19", "Al bonded to 6 O, 1.3 Å deep: 78.65"], "structure": {"about": "In Å, with z along the outward normal. The atoms with lines are numbered, and the rest of the species and the slab's nearest atoms follow.", "cell_ang": [[12.576, 0.0, 0.0], [-6.288, 10.891, 0.0], [0.0, 0.0, 20.0]], "atoms": ["Si1 0.00 0.00 0.00", "Cl2 -3.01 2.67 0.96", "O3 0.26 0.06 -1.67", "Al4 -3.01 2.69 -1.18", "O5 0.07 1.65 -3.84", "Al6 1.54 1.17 -2.41", "H -0.40 1.31 0.52", "H -1.08 -1.01 0.27", "H 1.23 -0.53 0.62", "O 3.05 0.55 -1.83", "O 1.21 2.77 -1.84", "O -4.25 1.66 -1.87", "O -3.25 4.28 -1.86", "O -1.49 2.08 -1.86", "Al 1.48 1.13 -4.95", "Al -1.31 0.65 -3.02", "Al 0.60 -1.52 -2.69", "Al -0.34 3.21 -2.61", "O 2.69 2.08 -3.89", "O 1.68 -0.38 -3.82", "Al -0.32 3.27 -5.25", "Al -2.10 -1.97 -1.53", "O -2.36 -0.33 -1.85", "O 0.80 4.18 -3.97", "O -1.66 3.67 -3.98", "O -0.53 -2.57 -1.81", "O -0.79 -0.97 -3.94", "O 2.11 -1.91 -1.81", "O 1.18 2.58 -6.14", "Al 4.22 1.65 -2.62", "O 0.38 0.15 -6.14", "Al 2.36 3.76 -2.91", "Al 3.33 -0.94 -2.89"]}, "run_times": ["the ground state of a slab in VASP, in PBEsol and then r²SCAN and then HSE06, with its answer to a field (145 atoms): 1,589 s on 16 vCPUs (AMD EPYC).", "a core hole of a slab in VASP, in PBEsol and then r²SCAN and then HSE06, 6 runs (145 atoms): 632 to 1,048 s each on 16 vCPUs (AMD EPYC, Intel Xeon)."]}